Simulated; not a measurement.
{"film": "amorphous In–Ga–Zn oxide (In:Ga:Zn = 3:1:1)", "defect": "one added H", "method": "Plane-wave PAW DFT in VASP 6.6.1, with the potentials In_d, Ga_d_GW, Zn, O and H, at 450 eV, in a periodic amorphous cell of about 72 metal atoms, made self-consistent at the one k-point (¼, ¼, ¼). Each run begins with a rough one in PBEsol, which in a charged cell gives a BRMIX warning, as it starts from neutral atoms. Every run is a single point at a structure that r²SCAN relaxed in our DFT code, in a cell that a learned potential had quenched. A defect's structure is a minimum from a search about one site. It needn't be the lowest there, nor its charge the stable one. The cell has one defect for about 100 O, and a uniform background cancels any charge. Its O are matched to the perfect film's by the least movement, which also names any vacant site, and a distance from the defect is from the nearest of that site and its H. The O K edge is the absorption of X-rays by one O's 1s electron, in the dipole approximation, as the mean of three polarisations. The cell is made self-consistent, without spin, with a whole 1s electron or half of one taken from that O and from the cell, in the meta-GGA r²SCAN or LAK. With that density held, the empty levels are found at four special k-points. A line's energy is its level, plus the cost in total energy of the whole hole in the same functional, plus one constant for each method, which puts crystalline ZnO's highest peak at 537.6 eV, the median of seven published spectra, which span 1.1 eV. Lines are Gaussians, 1 eV wide at half height, and there are no vibrations or excitations of a second electron. Everything is for 528 to 548 eV. The edge is where the cross-section first reaches 0.25 Mb, the mean energy is weighted by it, and a peak is a maximum that stands out by 3% of the highest. An initial-state shift is the depth of r²SCAN's 1s level with no hole, less the mean in the perfect cell. For that, the levels of the half of the atoms that lie furthest from the defect are aligned with the perfect cell's. The O is the hydroxyl's, or at a vacancy the one within 4 Å whose level the vacancy changes most, up or down. It's compared with the O at the same site of the perfect film. A film's spectrum would be the mean over all its O. The initial-state shifts aren't corrected for the charged defect's periodic images or background. In, Ga and Zn count as bonded to O within 2.65, 2.35 and 2.5 Å, and to H within 2.45, 2.2 and 2.25, and H to O within 1.3.", "film's_making": "The film is modelled by 8 cubic, periodic and stoichiometric cells of 168 atoms, with no surface and no hydrogen of their own. A learned potential cooled each from a melt, at 10 K/ps from 1,900 to 700 K, at no pressure. r²SCAN relaxed the cells to zero pressure, though a cube keeps a shear stress of about 1 GPa, and aged them: it put a vacancy (neutral, and +2) or a proton at each O, or a hydride beside each metal atom, relaxed, undid that and relaxed again, and kept any form that was over 0.04 eV lower with no O–O or metal–metal bond. A wider search can still find lower ones. A sputtered or ALD film isn't made so, and its structure may differ.", "known_errors": "At three sites in r²SCAN with a whole hole, a 3×3×3 mesh in place of the four k-points changed the cross-section by 1% on average, and moved the edge and peaks by at most 0.1 eV, though a faint peak can come or go. No larger cell was tried, and no second code has repeated a spectrum.", "lab_check": "Six measured peaks of crystalline β-Ga₂O₃, In₂O₃ and Mg(OH)₂ were compared with our nearest ones. On the scale that we had fixed beforehand, from the highest peaks of ZnO and MgO, r²SCAN's with a whole hole were 1.0 eV off on average, or 30% of the peaks' spacing, which misses our bar of 15%. That matched different peaks of MgO, so after seeing the spectra we set the scale here on ZnO alone. On it the miss is 0.5 eV (15%) with a whole hole in either functional, which is no fresh test. Half a hole does as well on the oxides, but gives no separate first peak in the hydroxide. The heights weren't checked, and we found no measured spectrum of a film like these or of a defect.", "series": "O K edges: added H atoms in amorphous In–Ga–Zn oxide (In:Ga:Zn = 3:1:1)", "cell": {"name": "cell 7, site 124", "atoms_with_no_defect": "In42 Ga14 Zn14 O98", "side_Å": 12.91, "film's_density_g/cm³": 6.27}, "charge": "+1", "hydrogen_is": "a hydroxyl", "atoms_within_4_Å_of_the_defect_or_described_below,_by_their_numbers_in_this_cell,_xyz_in_Å": "H 168: 0.00 0.00 0.00; O 134: -0.44 -0.67 0.58; O 90: 0.30 1.78 -0.70; Ga 49: 0.64 -2.26 0.50; Zn 67: -2.19 0.27 0.96; O 87: 1.56 -1.83 -1.15; Zn 65: 0.50 2.32 1.25; O 70: -0.89 1.39 2.28; O 125: 1.85 -1.32 1.82; In 30: 0.49 -0.06 2.92; In 29: -1.61 2.43 -1.42; O 71: -3.16 -1.15 -0.22; O 79: -0.82 -3.27 -0.65; O 162: 2.00 1.44 2.44; Zn 62: -2.18 -2.15 -1.63; O 109: -1.10 -1.44 -3.05; O 143: -3.11 1.71 -0.11; In 4: 1.34 2.23 -2.50; In 36: 0.87 -1.50 -3.23; In 6: 3.36 -0.72 -1.48; O 156: 2.14 0.20 -3.10; O 159: -0.54 2.05 -3.36", "O": "atom 134", "is": "a hydroxyl's O", "neighbours_(and_how_many_O_each_metal_has)": "Ga at 1.92 Å (6 O), Zn at 2.03 Å (5 O), In at 2.59 Å (6 O); H at 0.984 Å", "from_the_defect_Å": 0.98, "in_the_perfect_film": "Ga at 1.82 Å (5 O), Zn at 1.95 Å (5 O), In at 2.21 Å (6 O)", "moved_from_there_Å": 0.83, "initial-state_shift_in_r²SCAN_eV": 0.66, "of_which_the_change_from_the_perfect_film_eV": 1.21, "absorption_in_the_perfect_film": {"cross-section_in_Mb_at_every_0.5_eV_from_528_eV": {"r²SCAN, whole hole": "0.00 0.00 0.00 0.00 0.01 0.03 0.07 0.13 0.25 0.46 0.75 0.99 1.08 1.16 1.06 0.71 0.47 0.43 0.50 0.59 0.64 0.60 0.55 0.52 0.49 0.49 0.51 0.56 0.64 0.67 0.63 0.58 0.54 0.45 0.37 0.33 0.31 0.30 0.32 0.35 0.40", "r²SCAN, half a hole": "0.00 0.00 0.00 0.01 0.03 0.06 0.09 0.15 0.24 0.41 0.64 0.87 1.10 1.31 1.19 0.81 0.64 0.63 0.69 0.76 0.72 0.68 0.64 0.58 0.56 0.57 0.59 0.68 0.76 0.77 0.75 0.76 0.68 0.55 0.45 0.39 0.36 0.36 0.38 0.44 0.48", "LAK, whole hole": "0.00 0.00 0.00 0.00 0.01 0.04 0.08 0.15 0.27 0.48 0.77 1.00 1.10 1.15 0.99 0.63 0.43 0.42 0.47 0.56 0.60 0.57 0.52 0.50 0.48 0.48 0.50 0.53 0.61 0.65 0.62 0.58 0.54 0.44 0.36 0.32 0.30 0.30 0.32 0.35 0.40"}, "peaks_in_eV_(and_Mb)": {"r²SCAN, whole hole": "534.6 (1.16), 538.0 (0.64), 542.4 (0.67)", "r²SCAN, half a hole": "534.6 (1.32), 537.5 (0.76), 542.3 (0.77)", "LAK, whole hole": "534.4 (1.15), 538.0 (0.60), 542.5 (0.65)"}, "edge_eV": {"r²SCAN, whole hole": 532.01, "r²SCAN, half a hole": 532.03, "LAK, whole hole": 531.92}, "mean_energy_eV": {"r²SCAN, whole hole": 538.76, "r²SCAN, half a hole": 539.01, "LAK, whole hole": 538.72}}, "absorption_with_the_defect": {"cross-section_in_Mb_at_every_0.5_eV_from_528_eV": {"r²SCAN, whole hole": "0.00 0.00 0.00 0.00 0.00 0.00 0.00 0.00 0.01 0.04 0.09 0.16 0.27 0.41 0.69 1.06 1.33 1.39 1.18 0.92 0.83 0.85 0.88 0.93 0.93 0.83 0.76 0.71 0.63 0.56 0.44 0.39 0.38 0.36 0.35 0.35 0.37 0.41 0.46 0.45 0.43", "r²SCAN, half a hole": "0.00 0.00 0.00 0.00 0.00 0.00 0.00 0.01 0.03 0.06 0.11 0.16 0.23 0.35 0.52 0.68 0.85 1.00 0.94 0.84 0.85 0.86 0.92 1.12 1.21 1.17 1.09 1.05 1.03 0.86 0.66 0.55 0.50 0.49 0.47 0.43 0.45 0.50 0.53 0.51 0.50", "LAK, whole hole": "0.00 0.00 0.00 0.00 0.00 0.00 0.00 0.00 0.01 0.04 0.09 0.15 0.25 0.38 0.66 1.09 1.43 1.41 1.15 0.89 0.80 0.81 0.82 0.85 0.87 0.81 0.73 0.69 0.62 0.55 0.46 0.39 0.38 0.36 0.34 0.35 0.36 0.40 0.45 0.46 0.44"}, "peaks_in_eV_(and_Mb)": {"r²SCAN, whole hole": "536.3 (1.40), 539.8 (0.94)", "r²SCAN, half a hole": "536.6 (1.01), 540.0 (1.21)", "LAK, whole hole": "536.2 (1.47), 539.9 (0.87)"}, "edge_eV": {"r²SCAN, whole hole": 533.93, "r²SCAN, half a hole": 534.13, "LAK, whole hole": 533.99}, "mean_energy_eV": {"r²SCAN, whole hole": 539.66, "r²SCAN, half a hole": 540.38, "LAK, whole hole": 539.65}}, "change_from_the_perfect_film_eV": {"edge": {"r²SCAN, whole hole": 1.93, "r²SCAN, half a hole": 2.1, "LAK, whole hole": 2.07}, "mean energy": {"r²SCAN, whole hole": 0.9, "r²SCAN, half a hole": 1.37, "LAK, whole hole": 0.92}}, "run_times": ["r²SCAN ground state, with core levels and field gradients, in VASP, 2 runs (168 to 169 atoms): 625 to 632 s each on 16 vCPUs (AMD EPYC, Intel Xeon).", "r²SCAN single point with a core hole, and its absorption at that density, in VASP, 2 runs (168 to 169 atoms): 2,255 to 2,629 s each on 16 vCPUs (AMD EPYC).", "r²SCAN single point with half a core hole, and its absorption at that density, in VASP, 2 runs (168 to 169 atoms): 2,399 to 5,327 s each on 16 vCPUs (AMD EPYC, Intel Xeon).", "LAK single point with a core hole, and its absorption at that density, in VASP, 2 runs (168 to 169 atoms): 2,326 to 2,329 s each on 16 vCPUs (AMD EPYC, Intel Xeon).", "LAK ground state, with core levels and field gradients, in VASP, 2 runs (168 to 169 atoms): 788 to 808 s each on 16 vCPUs (AMD EPYC)."]}